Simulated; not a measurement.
{"film": "Mo", "face": "Mo(110)", "precursor": "MoCl5", "co_reactants": ["HI", "H2"], "about": "A calculated cycle of thermal atomic layer deposition (ALD), in growth on one face of the film itself, so it says nothing of nucleation on another material. Its values are calculated, and use a measurement only where they say so. The precursor and the process may never have been tried, and volatility wasn't calculated. * marks an adsorbed species, (g) a gas and (s) a solid. Formulas show which atoms are joined, and no multiple bonds.", "caveat": "In rev-vdW-DF2's tests of this slab with Cl, CO and an adatom, a finer k-mesh than the energies' moved an energy of adsorption by up to 0.03 eV (1.5%), a wider cell (where the site was the same) by 0.02 eV (0.8%), and more held layers by 0.02 eV (0.9%), where the percentages are of those energies' mean size.", "series": ["Thermal ALD on Mo(110) with HI and then H2, in which the metal's precursor changes", "Thermal ALD on Mo(110) from MoCl5, in which the co-reactant changes", "Thermal ALD from MoCl5 and HI and then H2, in which the film or its face changes"], "conditions": "MoCl5 at 10 Pa for 2 s, then HI at 100 Pa for 10 s, then H2 at 100 Pa for 10 s, each followed by 5 s in vacuum.", "method": {"slab": "The slab was cut from the crystal at rev-vdW-DF2's lattice (a = 3.149 Å), and is 6.7 Å thick, with its lowest 50% of atoms held.", "dft": "Plane-wave PAW DFT in our DFT code. Each adsorbed fragment and each step was calculated alone on a slab about 11 to 14 Å wide. Learned potentials proposed poses and paths, and rev-vdW-DF2 gave the structures and the adsorbates' harmonic vibrations. r²SCAN+rVV10, optB88-vdW and RPBE are single points on those. optB88-vdW is close kin to rev-vdW-DF2, so their agreement shows little. RPBE has no dispersion, and can leave a molecule unbound on those structures, which acts as a false barrier to its landing, so its kinetics means little for bulky precursors.", "network": "The steps were listed by rule: the loss of each ligand, the scissions of small fragments, chosen transfers of H and of ligands, and the ways to volatile products. A step outside that list may be faster. A metal complex or silane that any of our cycles doses is taken only in the pose in which it lands, even where a step makes it on the face. Some have a form that is lower by 0.2 to about 2 eV, so such a step can be far too slow.", "rates": "Harmonic transition-state theory, on the adsorbates' own modes less a saddle's lowest, with those under 50 cm⁻¹ raised to that, and ideal gases with their full entropy. There's no tunnelling, and equivalent paths count once. Diffusion and a molecule's landing in its adsorbed state are assumed to have no barrier. An atom joins or leaves a solid, with no barrier, as a bare adatom. On a flat face a lone one usually lies well above the solid, so the last ligand may leave more easily at a real step or island. A metal atom can also do so with one of the face's O, as at a kink, and in a further run with one halogen. Either can give etching, which may or may not be real. Where DFT's layers of a compound film's own elements, or of Al or Zn, gather into islands, atoms also pass straight between those and the solids, which can speed etching as well as growth, though a step's values are a lone adatom's. Other atoms first have to leave theirs.", "simulation": "Our own mean-field rate equations, with 15 sites a nm² and nothing fitted to measurements, ran from the clean face for up to 100 cycles. Residues can go on building up for thousands, so even a growth that isn't marked as still changing may later fall, or stop. By-products never return, one with a metal, Si or B but no C or H leaves no faster than its vapour pressure in that functional allows (where it isn't also a reactant, and the calculated solids and 100 Pa of O2 can make it up; RPBE's is often many powers of ten above the others', and can give false etching), and the face keeps its structure. In a cycle, residues stay on top and block the face, and a solid that their chemical potentials favour is only noted. The precursor was also run by itself, on the steps that all its cycles on this face share, and once more with its metal's carbides, nitrides, oxides and phosphides free to grow and one atomic layer of the film within reach. Any carbon of its own can also become graphite, with no barrier, in a third such run, and in no other. In those three its own O, and its N except on a nitride, are crowded as its other fragments are. No other solid has a surface of its own, so the model can miss the growth of an oxide that ends a real window. The cycles ended sooner only where they repeated exactly, or were very slow to integrate. Any others are marked as still changing if their deposit varied by over 5% plus 0.005 atoms a nm² in the last 30, unless they swing. A swing's mean can depend on the time steps. Bare foreign adatoms that are under 1e-20 a site name no solid, unless the face also holds islands of them, or bare carbon chains.", "crowding": "A fragment's binding weakens as in DFT's layers of it, or of one with the same two or more atoms other than H, and steeply beyond the densest, which a small cell can make too sharp for a large ligand. Any other, and NH3, is raised by the layer's spreading pressure times its van der Waals footprint, and if it's volatile by at most its binding. Any attraction in DFT's layers is left out, unless single atoms gather into islands. A gas with a calculated vapour pressure counts as volatile above 1e-4 Pa, a sharp switch that can itself start or stop the growth. Only this cycle's own layers lend their curves, so another cycle on this face may crowd the same fragment differently. A molecule that may lie on top of the layer takes almost no room, so one that evaporates slowly can pile up past a layer. A metal complex's saddle is raised as its reactants are, and any other by the mean of its two sides. There are no hydrogen bonds between unlike species, so NH3 and H2O are hindered too much. In 5678 of our rev-vdW-DF2 calculations of a fragment or a saddle in a layer of another, made after this rule was chosen, the mean rise was 0.52 eV, and 0.80 eV by this rule, whose mean error was 0.50 eV (77% of the rises' mean size). 40% of those layers were of O, CO, Cl or F, and 75% on pure metals. A full layer can jam, since a step's products need their whole size in it, which can give a false lack of growth. Growth can be very sensitive to those sizes: making one residue 7% smaller cut one cycle's a hundredfold, and giving fragments that differ only in H their own sizes, in place of one, moved some onsets by over 200 K, in several functionals alike. The model also assumes that H crowds only H, that bare metal atoms crowd only each other, that a co-reactant's own O, N, halogen, Si, B, Al or Zn species crowd only each other (but for O beside a halide or oxide precursor), and that all the rest crowd each other. In DFT's layers those groups do crowd each other. The assumption stands in for a real layer's defects and for reactions on top of it, so the groups' amounts can add up to more than a real face holds. One further run has a single group."}, "checks_against_measurements": ["This model missed our pass mark against published processes (70% of each outcome right, and temperatures within 50 K, better than guessing their median and 75% in order). So did an earlier version, whose cases guided its changes. It ran at its own doses, on flat faces, and is fitted to no case, but wasn't built blind to any. Growth counted, self-limited or not, at any temperature that the paper tried, unless one foreign solid stayed favoured. The figures are rev-vdW-DF2's. Its new cases are too few for a pass. Of 6 processes that grew the metal, it grew it in 3, but all of those are just old cases with one more dose. In 6 that grew an oxide or a nitride, it grew no metal, but nothing else either. For 7 precursors, its temperatures of decomposition were a mean 219 K from the published ones (42% of the absolute temperature; +162 K with its sign), or 120 K (23%; +40 K) if their carbon can become graphite, against 85 K for guessing their median. Many of the published ones are only upper bounds, and one is disputed. On the old cases, which are no test of the changes, it grew the metal in 19 of the 24 that did (RPBE in 4, and rev-vdW-DF2 in 2 if every adsorbate crowds every other), and wrongly in 3 of the 11 that didn't. It was off by 78 K (16%; +58 K) in 18 lowest reported temperatures of growth, against 47 K for guessing, and by 267 K (50%; +255 K) in 8 of decomposition, or 126 K (24%; +37 K) with graphite, against 86 K. Temperatures outside 50 to 650 °C count as those ends, and without graphite 9 of the 15 precursors didn't decompose below 650 °C. Most of the processes that grew the metal burn the ligands of Ru, Rh or Ir, and none confirms the model's growth from a chloride, or of a silicide or an aluminide.", "Against the tabulated enthalpies of 26 whole reactions of 12 precursors (halides, carbonyls and RuO₄), for each molecule of precursor, the mean absolute error was 1.57 eV (47% of the mean size) in rev-vdW-DF2, 1.59 (47%) in r²SCAN+rVV10, 1.94 (57%) in optB88-vdW and 1.76 (52%) in RPBE. Every one was too far uphill in every method, so the methods' spread doesn't show this error. VASP repeated three of them in all but RPBE, and was a further 0.05 to 0.36 eV uphill (2% to 13% of the error). In rev-vdW-DF2, 93 differences between them of over 0.3 eV (5.1 on average) were 15% off, and 95% had the right sign. So rev-vdW-DF2 missed our pass mark (0.5 eV and 15%). For 3 that burn two precursors' ligands, the mean absolute error was 5.53 eV (8.9% of the mean size) in rev-vdW-DF2, 4.46 (7.1%) in r²SCAN+rVV10, 5.67 (9.1%) in optB88-vdW and 4.88 (7.8%) in RPBE. So rev-vdW-DF2 missed our pass mark (the same).", "Against 15 barriers of small molecules on Ru, Rh, Ir and NiAl, derived from measurements (three are those of functionals that match molecular beams, one of them RPBE), the mean absolute error was 0.41 eV (46% of the mean size) in rev-vdW-DF2, 0.50 (55%) in r²SCAN+rVV10, 0.35 (39%) in optB88-vdW and 0.16 (18%) in RPBE. On average rev-vdW-DF2 put the 7 from the gas 0.56 eV (77%) too low, the 5 splittings on the surface 0.29 eV (31%) too low and the 3 recombinations 0.28 eV (22%) too high. In rev-vdW-DF2, 29 differences between them of over 0.2 eV (0.87 on average) were 58% off, and 86% had the right sign. So rev-vdW-DF2 missed our pass mark (0.2 eV and 25%, with differences under 50% off and 85% right in sign). RPBE met it. Trends between faces are barely tested. No measured case had a halogen, a precursor or a large ligand, or was on Mo or a silicide.", "Against 9 binding energies of H, O and small molecules on Ru, Rh and Ir, derived from measurements, the mean absolute error was 0.33 eV (29% of the mean size) in rev-vdW-DF2, 0.49 (43%) in r²SCAN+rVV10, 0.33 (29%) in optB88-vdW and 0.29 (25%) in RPBE. In rev-vdW-DF2, all of them were too strong. RPBE's error is mostly that of NH₃ and two alkanes, which it binds too weakly or not at all. In rev-vdW-DF2, 7 differences between them of over 0.2 eV (0.61 on average) were 25% off, and 100% had the right sign. So rev-vdW-DF2 missed our pass mark (0.2 eV and 25%, with differences under 50% off and 85% right in sign). Trends between faces are barely tested. No measured case had a halogen, a precursor or a large ligand, or was on Mo or a compound."], "this_network": {"fragments": 18, "steps": {"with a saddle": 9, "with no saddle on their lowest proposed path": 2, "with an estimated top": 2, "dropped, since a fragment of theirs falls apart by itself": 5, "left out for want of a value": 1}, "layers": 3, "left_out": ["MoCl* + H* → Mo* + HCl*"]}, "how_steps_are_given": "Each functional's list is the reaction energy and the barrier (electronic, in eV), and log10 of the rate constant per second at 200, 300 and 400 °C. All are for the bare face, and count from reactants that lie apart, so crowding changes them. A rate is the constant times each reactant's coverage, and a landing's is for one site at its dose's pressure. The bonds and the prefactor are rev-vdW-DF2's, and the prefactor goes with the electronic barrier at 300 °C. The lists of fastest steps rank only scissions, chosen transfers and desorption, and not additions or most other reverse steps, which may be faster.", "cycle": {"simulation": "rev-vdW-DF2's at 350 °C", "outcome": "self-limited growth", "its last cycle's balance for each Mo atom, to two figures, without traces but with side reactions, which an endless supply of gas can make huge": "320 MoCl5(g) + 51 HI(g) → Mo(s) + 310 MoCl4(g) + 150 Cl2(g) + 20 H2(g) + 26 I2(g) + 11 HCl(g) + 0.15 I(g)", "doubt": "For its gases to leave at 350 °C, the model's crowding has to weaken their binding: MoCl4's by at least 3.3 eV, Cl2's by at least 3.8 eV and I2's by at least 3.2 eV. On a real face they may stay, or react in another way.", "route": "One closed route along that cycle's net flows, for one unit of Mo. Others run beside it, so its net reaction needn't be the balance. By rev-vdW-DF2's free energies, about 1e-9 Pa of each by-product would stop it, and the model lets none build up. On balance this route takes up no HI and H2.", "net": {"reaction": "MoCl5(g) → Mo(s) + 5/2 Cl2(g)", "electronic energy, and free energy at 200, 300 and 400 °C with each gas at 1 bar, in eV": {"rev-vdW-DF2": [4.97, 4.08, 3.91, 3.74], "r²SCAN+rVV10": [5.58, 4.69, 4.52, 4.35], "optB88-vdW": [5.21, 4.32, 4.14, 3.98], "RPBE": [5.01, 4.12, 3.95, 3.78]}, "agreement": "The functionals agree on the sign at 300 °C, where they differ by up to 0.61 eV, or 15% of its mean size.", "by_other_methods": {"about": "Enthalpy at 298 K, partly from measurement. The gases and the solid's free atoms are in each method, in Gaussians, with rev-vdW-DF2's vibrations. The atoms condense by their elements' measured enthalpies of sublimation (CRC Handbook, 2000), and a compound forms from its elements in rev-vdW-DF2. It has no spin–orbit coupling, whose lowering of a heavy atom would put deposition further downhill. No rate or simulation uses it. Against the tabulated enthalpies of 12 reductions of gaseous halides and oxides by H₂, the mean absolute error was 0.46 eV (20% of the mean size) in ωB97M-V, 0.55 (23%) in ωB97M(2) and 0.35 (15%) in CCSD(T). So ωB97M-V missed our pass mark (0.5 eV and 15%). On the 26 reactions by which the slabs' methods were checked, the mean absolute error was 0.72 eV (21% of the mean size) in ωB97M-V, 0.85 (25%) in ωB97M(2) and 0.32 (9.4%) in CCSD(T). On the 3 that burn ligands, the mean absolute error was 1.68 eV (2.7% of the mean size) in ωB97M-V, 1.68 (2.7%) in ωB97M(2) and 0.32 (2.1%) in CCSD(T) (on the 1 that gave a value). No scored case had Rh or Ir.", "enthalpy_at_25_°C_eV": {"CCSD(T)": 3.91, "ωB97M-V": 3.72, "ωB97M(2)": 4.34}}}, "doses": [{"dose": "MoCl5", "sum": "MoCl5(g) → Mo(s) + 5/2 Cl2(g)", "steps": [{"step": "MoCl5(g) → MoCl5*", "rev-vdW-DF2": [-6.33, 0.0, 3.7, 3.6, 3.6], "r²SCAN+rVV10": [-6.95, 0.0, 3.7, 3.6, 3.6], "optB88-vdW": [-6.17, 0.0, 3.7, 3.6, 3.6], "RPBE": [-4.09, 0.0, 3.7, 3.6, 3.6]}, {"step": "MoCl5* → MoCl2* + 3 Cl*, with no saddle by assumption", "note": "Many starts of MoCl5* fell apart as they relaxed on the learned potential PET-MAD, so the simulation lets it split and rejoin with no saddle, beside any path that has one. DFT didn't test that.", "reaction_energy_eV": {"rev-vdW-DF2": -2.35, "r²SCAN+rVV10": -2.27, "optB88-vdW": -2.41, "RPBE": -2.51}}, {"step": "MoCl2* → MoCl* + Cl*", "rev-vdW-DF2": [0.04, 0.38, 8.8, 9.5, 10.0], "r²SCAN+rVV10": [-0.01, 0.35, 9.1, 9.8, 10.2], "optB88-vdW": [0.06, 0.4, 8.6, 9.3, 9.9], "RPBE": [0.11, 0.49, 7.7, 8.6, 9.2], "bonds_at_the_saddle": "Mo–Cl 2.88 Å", "log10_prefactor": 12.8}, {"step": "MoCl* → Mo* + Cl*", "rev-vdW-DF2": [-0.3, 0.09, 11.7, 11.9, 12.0], "r²SCAN+rVV10": [-0.32, 0.08, 11.8, 12.0, 12.1], "optB88-vdW": [-0.28, 0.09, 11.7, 11.9, 12.0], "RPBE": [-0.19, 0.14, 11.2, 11.5, 11.6], "bonds_at_the_saddle": "Mo–Cl 2.72 Å", "log10_prefactor": 12.7}, {"step": "2 Cl* → Cl2(g)", "times": "5/2", "note": "No minimum was found for Cl2*, whose pieces stand for it.", "rev-vdW-DF2": [6.01, 6.01, -47.2, -36.2, -28.5], "r²SCAN+rVV10": [6.52, 6.52, -52.7, -40.7, -32.3], "optB88-vdW": [6.01, 6.01, -47.2, -36.2, -28.5], "RPBE": [5.07, 5.07, -37.2, -28.0, -21.5], "log10_prefactor": 16.6}, {"step": "Mo* → Mo(s)", "reaction_energy_eV": {"rev-vdW-DF2": -1.12, "r²SCAN+rVV10": -1.18, "optB88-vdW": -1.03, "RPBE": -0.99}}]}]}, "competing_reactions": {"fastest_steps_of_each_reactant_and_ligand": {"MoCl5*": [{"step": "MoCl5* → MoCl2* + 3 Cl*, with no saddle by assumption", "values": "as above"}, {"step": "MoCl5* → MoCl4* + Cl*", "note": "Its top isn't a converged saddle, but is held where a learned potential's was. In DFT further bonds parted beyond its top.", "rev-vdW-DF2": [-1.35, 0.0, 12.5, 12.5, 12.4], "r²SCAN+rVV10": [-1.32, 0.11, 11.2, 11.4, 11.5], "optB88-vdW": [-1.41, 0.0, 13.0, 12.9, 12.8], "RPBE": [-1.34, 0.0, 13.0, 13.0, 12.9], "log10_prefactor": 12.5}, {"step": "MoCl5* → MoCl5(g)", "rev-vdW-DF2": [6.33, 6.33, -48.5, -36.9, -28.8], "r²SCAN+rVV10": [6.95, 6.95, -55.1, -42.4, -33.4], "optB88-vdW": [6.17, 6.17, -46.8, -35.5, -27.6], "RPBE": [4.09, 4.09, -24.6, -17.2, -12.0], "log10_prefactor": 18.7}], "HI*": [{"step": "HI* → H* + I*", "rev-vdW-DF2": [-2.44, 0.02, 12.4, 12.4, 12.4], "r²SCAN+rVV10": [-2.66, 0.01, 12.4, 12.4, 12.4], "optB88-vdW": [-2.44, 0.03, 12.3, 12.3, 12.3], "RPBE": [-2.37, 0.04, 12.1, 12.1, 12.2], "bonds_at_the_saddle": "I–H 1.74 Å", "log10_prefactor": 12.5}, {"step": "Cl* + HI* → HCl* + I*", "rev-vdW-DF2": [0.04, 0.21, 10.9, 11.2, 11.4], "r²SCAN+rVV10": [0.02, 0.22, 10.8, 11.2, 11.4], "optB88-vdW": [0.03, 0.22, 10.8, 11.1, 11.4], "RPBE": [-0.1, 0.24, 10.6, 11.0, 11.3], "bonds_at_the_saddle": "I–H 1.87 Å, H–Cl 1.70 Å", "log10_prefactor": 13.1}, {"step": "HI* → HI(g)", "rev-vdW-DF2": [0.91, 0.91, 5.8, 7.4, 8.5], "r²SCAN+rVV10": [1.01, 1.01, 4.8, 6.6, 7.8], "optB88-vdW": [0.89, 0.89, 6.1, 7.6, 8.7], "RPBE": [0.32, 0.32, 12.2, 12.6, 12.9], "log10_prefactor": 15.4}], "H2*": [{"step": "H2* → 2 H*", "rev-vdW-DF2": [-1.01, 0.07, 12.9, 12.9, 13.0], "r²SCAN+rVV10": [-1.13, 0.05, 13.0, 13.1, 13.1], "optB88-vdW": [-0.99, 0.09, 12.7, 12.8, 12.8], "RPBE": [-0.95, 0.07, 12.9, 12.9, 12.9], "bonds_at_the_saddle": "H–H 1.02 Å", "log10_prefactor": 13.5}, {"step": "H2* → H2(g)", "rev-vdW-DF2": [0.4, 0.4, 10.5, 11.1, 11.6], "r²SCAN+rVV10": [0.49, 0.49, 9.5, 10.3, 10.9], "optB88-vdW": [0.35, 0.35, 11.0, 11.6, 11.9], "RPBE": [0.21, 0.21, 12.6, 12.8, 13.0], "log10_prefactor": 14.7}]}, "the_precursor_alone": {"about": "One dose and purge of the precursor on the clean face at 400 °C, in rev-vdW-DF2's simulation.", "gases_given_off_less_taken_up_per_nm2": {"MoCl5(g)": -460, "MoCl4(g)": 460, "Cl2(g)": 230, "Cl(g)": 0.0086}, "left_on_each_nm2": {"Cl*": 11}, "doubt": "For its gases to leave at 400 °C, the model's crowding has to weaken their binding: MoCl4's by at least 3.1 eV and Cl2's by at least 3.7 eV. On a real face they may stay, or react in another way.", "one_of_its_routes": "MoCl5(g) → MoCl4(g) + 1/2 Cl2(g)", "steps": [{"step": "MoCl5(g) → MoCl5*", "values": "as above"}, {"step": "MoCl5* → MoCl4* + Cl*", "values": "as above"}, {"step": "MoCl4* → MoCl4(g)", "rev-vdW-DF2": [5.74, 5.74, -42.1, -31.6, -24.3], "r²SCAN+rVV10": [5.91, 5.91, -43.9, -33.1, -25.5], "optB88-vdW": [5.64, 5.64, -41.0, -30.7, -23.5], "RPBE": [3.59, 3.59, -19.2, -12.7, -8.2], "log10_prefactor": 18.9}, {"step": "2 Cl* → Cl2(g)", "times": "1/2", "values": "as above"}]}, "by_thermodynamics": {"about": "Each reactant's most favourable overall reaction by itself or with the film, whatever its rate, among the calculated solids and this network's gases, by rev-vdW-DF2's free energy at 300 °C.", "MoCl5": {"reaction": "3/2 Mo(s) + MoCl5(g) → 5/2 MoCl2(s)", "electronic energy, and free energy at 200, 300 and 400 °C with each gas at 1 bar, in eV": {"rev-vdW-DF2": [-3.11, -1.89, -1.65, -1.41], "r²SCAN+rVV10": [-3.41, -2.19, -1.95, -1.71], "optB88-vdW": [-3.35, -2.12, -1.88, -1.64], "RPBE": [-1.74, -0.52, -0.28, -0.04]}, "agreement": "The functionals agree on the sign at 300 °C, where they differ by up to 1.67 eV, or 116% of its mean size."}, "HI": {"reaction": "1/2 Mo(s) + HI(g) → 1/2 MoI2(s) + 1/2 H2(g)", "electronic energy, and free energy at 200, 300 and 400 °C with each gas at 1 bar, in eV": {"rev-vdW-DF2": [-0.92, -0.44, -0.35, -0.26], "r²SCAN+rVV10": [-1.01, -0.53, -0.44, -0.35], "optB88-vdW": [-1.03, -0.55, -0.46, -0.37], "RPBE": [-0.55, -0.06, 0.03, 0.12]}, "agreement": "The functionals disagree on the sign at 300 °C, where they differ by up to 0.49 eV, or 153% of its mean size."}, "H2": "none"}, "decomposition_in_the_gas": {"method": "Single points in Gaussian bases in our DFT code, on PBE0-D3(BJ) structures, for the single steps that a search with the learned potential OrbMol-v2 found likeliest. Saddles have transition-state theory's rates, and bonds that break without one a ceiling, from rejoining at every collision. The rates are for 10 Pa of the vapour in 100 Pa of N2, and are forward ones alone, so less is lost where the products rejoin. Surfaces, chains and routes of several steps aren't counted, and can be far faster. Against 5 measured rates of silanes' and aluminium alkyls' eliminations at high pressure, the rates were off by a mean factor of 18.1 in ωB97M-V, 19.8 in PBE0-D3(BJ) and 86.0 in r²SCAN-D4. As free-energy barriers, in ωB97M-V, 8 differences between them of over 0.2 eV (0.68 on average) were 29% off, and 100% had the right sign. So ωB97M-V missed our pass mark (tenfold, with differences under 50% off and 85% right in sign). No transition metal's rate was checked, nor the slowing at low pressure. These rates aren't in the simulation.", "MoCl5": {"fastest_at_400_°C": "MoCl5 → MoCl4 + Cl", "log10 of a ceiling on the calculated channels' forward rate per second at 200, 300 and 400 °C": {"ωB97M-V": [-2.2, 0.4, 2.0], "PBE0-D3(BJ)": [-3.7, -0.8, 1.1], "r²SCAN-D4": [-5.9, -2.4, -0.1], "ωB97M(2)": [-4.0, -1.0, 0.9], "CCSD(T)": [-3.0, -0.3, 1.5]}}, "HI": {"fastest_at_400_°C": "HI → H + I", "log10 of a ceiling on the calculated channels' forward rate per second at 200, 300 and 400 °C": {"ωB97M-V": [-24.1, -18.8, -15.0], "PBE0-D3(BJ)": [-24.3, -18.9, -15.1], "r²SCAN-D4": [-24.6, -19.2, -15.3], "ωB97M(2)": [-24.9, -19.4, -15.6], "CCSD(T)": [-25.1, -19.6, -15.7]}}, "H2": {"fastest_at_400_°C": "H2 → 2 H", "log10 of a ceiling on the calculated channels' forward rate per second at 200, 300 and 400 °C": {"ωB97M-V": [-39.8, -31.6, -25.8], "PBE0-D3(BJ)": [-38.0, -30.1, -24.5], "r²SCAN-D4": [-39.4, -31.3, -25.6], "ωB97M(2)": [-39.8, -31.6, -25.8], "CCSD(T)": [-40.2, -31.9, -26.1]}}}}, "simulated_growth": {"about": "Simulated every 25 °C. Growth is the metal's atoms a nm² in the last cycle, and counts from 0.15. It's unlimited, as in chemical vapour deposition, if it's over 30 or if a dose of the precursor by itself still deposits over a quarter as much after 200 to 1,900 s of it, on the shared steps, which lack any traps or routes that this cycle's add. That deposit may then still be changing, by tenfold or more. What one reactant deposits otherwise is named at about that share, and etching is a net loss of the metal. Such rates assume an endless supply of gas. Self-limited growth needn't be saturated, since the cycle may clear the residues that stop a reactant by itself. A window is where growth is self-limited, the metal's share of the deposit is within 9 at.% of the film's, the precursor doesn't go on depositing with its residues, and no foreign solid is named. One is named only if it's favoured at the end of every dose (in unlimited growth, of the precursor's), among the elements and the incomplete set of compounds, nearly all binary, that were calculated. The face also has to hold over one atom a nm² of each of its foreign elements, even if only in whole ligands, so a solid may be favoured within a window too. Of several, the one that gains most for each of its atoms is named, though another may be more stable. All four functionals put every checked deposition from a halide, a carbonyl or RuO4 too far uphill, by about half of its enthalpy's mean size, so a lack of growth, or etching, may be false even where they agree.", "doubt": "MoCl4 leaves as fast as its vapour pressure in the model allows at 50 °C in optB88-vdW. That rate is an upper bound, and the pressure can be several powers of ten off, so any etching, onset or end of growth there is unsure. Whether rev-vdW-DF2 has a window rests on which adsorbates are assumed to crowd each other.", "rev-vdW-DF2": {"outcomes": {"50 to 100 °C": "no growth of Mo, with solid MoI2 favoured", "125 to 250 °C": "no growth of Mo", "275 to 650 °C": "self-limited growth"}, "°C": [100, 150, 200, 250, 300, 350, 400], "Mo in a cycle": [0, 0, 0.013, 0.092, 0.28, 0.49, 0.6], "Mo from the precursor alone": [0, 0, 0, 0, 0, 0, 0], "at_250_°C_where_the_cycles_give_no_growth": {"left_on_each_nm2": {"I*": 7.2, "Cl*": 6.9}, "most_limiting_step": "MoCl* → Mo* + Cl*, in the dose and purge of MoCl5. Its barrier on the bare face is 0.09 eV. Made ten times faster both ways, it raises the growth a few cycles later from 0.092 to 0.15, the most of 9 tried that pile up no residue. Over the last 20 of 200 more cycles the mean growth is 0.15 with that haste, and 0.092 without. It makes a bare adatom, which real growth may not need."}}, "r²SCAN+rVV10": {"outcomes": {"50 to 175 °C": "no growth of Mo, with solid MoI2 favoured", "200 to 275 °C": "no growth of Mo", "300 to 650 °C": "self-limited growth"}, "°C": [100, 150, 200, 250, 300, 350, 400], "Mo in a cycle": [0, 0, 0, 0.052, 0.2, 0.37, 0.53], "Mo from the precursor alone": [0, 0, 0, 0, 0, 0, 0], "at_275_°C_where_the_cycles_give_no_growth": {"left_on_each_nm2": {"Cl*": 7.3, "I*": 7.2, "H*": 0.57}, "most_limiting_step": "Cl* + HI* → HCl* + I*, in the dose and purge of HI. Its barrier on the bare face is 0.22 eV. Made ten times faster both ways, it raises the growth a few cycles later from 0.12 to 0.18, the most of 10 tried that pile up no residue. Over the last 20 of 200 more cycles the mean growth is 0.18 with that haste, and 0.12 without."}}, "optB88-vdW": {"outcomes": {"50 to 150 °C": "no growth of Mo, with solid MoI2 favoured", "175 to 275 °C": "no growth of Mo", "300 to 650 °C": "self-limited growth"}, "°C": [100, 150, 200, 250, 300, 350, 400], "Mo in a cycle": [0, 0, 0, 0.029, 0.2, 0.42, 0.53], "Mo from the precursor alone": [0, 0, 0, 0, 0, 0, 0], "at_275_°C_where_the_cycles_give_no_growth": {"left_on_each_nm2": {"I*": 7.1, "Cl*": 6.7}, "most_limiting_step": "Cl* + HI* → HCl* + I*, in the dose and purge of HI. Its barrier on the bare face is 0.22 eV. Made ten times faster both ways, it raises the growth a few cycles later from 0.11 to 0.18, the most of 10 tried that pile up no residue. Over the last 20 of 200 more cycles the mean growth is 0.18 with that haste, and 0.11 without."}}, "RPBE": {"outcomes": {"50 to 225 °C": "no growth of Mo", "250 to 500 °C": "self-limited growth", "525 to 650 °C": "etching"}, "°C": [100, 150, 200, 250, 300, 350, 400], "Mo in a cycle": [0, 0, 0.024, 0.19, 0.33, 0.41, 0.38], "Mo from the precursor alone": [0, 0, 0, 0, 0, 0, -0.21], "at_225_°C_where_the_cycles_give_no_growth": {"left_on_each_nm2": {"I*": 6.9, "Cl*": 6.3}, "most_limiting_step": "Cl* + HI* → HCl* + I*, in the dose and purge of HI. Its barrier on the bare face is 0.24 eV. Made ten times faster both ways, it raises the growth a few cycles later from 0.11 to 0.26, the most of 13 tried that pile up no residue. Over the last 20 of 200 more cycles the mean growth is 0.26 with that haste, and 0.11 without."}}, "rev-vdW-DF2, if every adsorbate crowds every other": {"50 to 550 °C": "no growth of Mo", "575 °C": "etching", "600 to 625 °C": "no growth of Mo", "650 °C": "self-limited growth"}, "rev-vdW-DF2, if a metal atom can join or leave the film with one halogen, as at a kink": {"50 to 100 °C": "no growth of Mo, with solid MoI2 favoured", "125 to 225 °C": "no growth of Mo", "250 to 650 °C": "self-limited growth"}}, "one_simulated_cycle": {"about": "Cycle 4 of rev-vdW-DF2's simulation at 350 °C, on each nm². Only the largest amounts are given.", "doses": [{"dose": "MoCl5", "gases_given_off_less_taken_up": {"MoCl5(g)": -160, "MoCl4(g)": 150, "Cl2(g)": 76}, "left_after_its_purge": {"Cl*": 11, "I*": 7.1}}, {"dose": "HI", "gases_given_off_less_taken_up": {"HI(g)": -25, "I2(g)": 13, "H2(g)": 9.9, "HCl(g)": 5.3, "I(g)": 0.073}, "left_after_its_purge": {"I*": 7.1, "Cl*": 5.4}}, {"dose": "H2", "gases_given_off_less_taken_up": {}, "left_after_its_purge": {"I*": 7.1, "Cl*": 5.4}}]}, "simulated_window_up_to_400_°C": {"rev-vdW-DF2": "275 to 400 °C", "r²SCAN+rVV10": "300 to 400 °C", "optB88-vdW": "300 to 400 °C", "RPBE": "250 to 400 °C", "agreement": "All have one, and share 300 to 400 °C.", "rev-vdW-DF2, if every adsorbate crowds every other": "none", "rev-vdW-DF2, if the steps whose tops weren't found have no barrier": "275 to 400 °C", "rev-vdW-DF2, if a metal atom can join or leave the film with one halogen, as at a kink": "250 to 400 °C", "caveat": "Within rev-vdW-DF2's window, a long dose of the precursor by itself favours solid MoCl2. It might go on decomposing on that solid, which the model can't show, so a real window may end far lower.", "solids_within_a_cycle": "At 350 °C rev-vdW-DF2 favours solid MoCl2 after MoCl5, by 0.40 eV an atom. The model keeps such atoms on top, for another dose to remove, so a real film may be less pure, or that solid."}}